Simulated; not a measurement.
{"formula": "Cs3Mo2I9", "space_group": "P6_3/mmc", "property": "altermagnetism and spin splitting", "method": {"name": "r²SCAN+U+rVV10 (U = 2.7 eV on Mo)", "program": "dft", "known_error": "Its classing of a given order agreed with a second analysis for all 137 antiferromagnets in our tests, so it is as sure as the calculated order and structure."}, "notes": ["These values belong to the calculated collinear order, which may well not be the real one, and another order would have others.", "The values leave out spin–orbit coupling.", "The remaining notes are on the crystal's structure and ground state.", "r²SCAN+U+rVV10 can choose the wrong magnetic order, or give one to a crystal that really has none."], "caution": "The crystal's structure or ground state is in some doubt; see the notes after the results.", "values": {"is_altermagnet": false, "largest_spin_moment_within_a_sphere_μB": 2.48, "best_other_order_less_best_altermagnet_meV_per_magnetic_atom": -4.5}, "structure": {"cell": {"a": 8.124, "c": 20.361}, "sites": [["Cs", "2b", 0, 0, 0.25], ["Cs", "4f", "1/3", "2/3", 0.0709], ["Mo", "4f", "1/3", "2/3", 0.663], ["I", "6h", 0.5035, 0.007, 0.25], ["I", "12k", 0.169, 0.338, 0.5872]], "relaxed_in": "r²SCAN+U+rVV10 (U = 2.7 eV on Mo)", "starting_structure": "a measured one from the Crystallography Open Database"}, "ground_state": {"method": "r²SCAN+U+rVV10", "program": "dft", "energy_above_hull_meV_per_atom": 0, "magnetic_order": "antiferromagnetic"}, "notes_on_the_results": {"notes": ["In the calculated order, spins are opposed in all of the Mo–Mo pairs at 3.54 Å. The real crystal's pattern can be another.", "It isn't an altermagnet, since a translation takes one spin's atoms to the other's, which makes the two spins' bands the same at every k-point. Of the orders that were searched, the best altermagnet lies 4.5 meV per Mo higher. That compares the best order of each sort on the structure and k-points of the search's rougher runs, and so leaves out what each gains by relaxing. The two oppose about the same shares of the near pairs of spins, so a list of orders by those shares may show them as one.", "The remaining notes are on the crystal's structure and ground state.", "A U works against bonds between atoms of Mo or W, and favours moments in their place. In this crystal, atoms of Mo or W have moments, and their polyhedra share edges or faces. Not all such neighbours really bond. But if these do, their moments, their couplings and the gap may be false, and a form with shorter bonds may be more stable.", "The ground state's band edges weren't searched for again with spin–orbit coupling, so its gap with that may be too wide.", "The gap in r²SCAN+U+rVV10 may be too narrow, but a U on Mo or W can also open a gap in a crystal that is really a metal."]}}